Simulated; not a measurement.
{"subject": "A step of wet etching: the Si–N bond of Si(OH)₃–NH₂, attacked in water by OH⁻, with 4 further water molecules", "context": "The cluster is a free molecule that stands for one site of silicon nitride, with no lattice to hold it. The etchant is met in TMAH, KOH and ammonia baths. Clusters and etchants are crossed systematically, so this needn't be a workable etch, and one step's rate isn't a film's etch rate.", "cluster_smiles": "O[Si:1](O)(O)[NH2:2]", "etchant_smiles": "[OH-:3]", "numbered_atoms": "1 is the centre, 2 leaves it, and 3 or an atom like it attacks. Protons on N, O, S and halogens are free to move, so the names are of the starting forms.", "total_charge": -1, "method": {"search": "A learned potential (OrbMol-v2), with a correction for the solvent that we fitted to DFT, searched at random for the complexes, intermediates and saddles, with protons passing directly or by way of the other molecules. It kept only paths on which the named etchant breaks the named bond, though a water may bind the centre too, and which leave the cluster's other bonds whole. So an attack by another of the molecules, on another bond or on a capping group may be faster. Most of that search ran on a quicker network that we taught to copy the potential, which then refined the lowest. All structures are closed shells, so no path by way of radicals, or of the solid's own electrons and holes, was searched.", "structures_and_vibrations": "B3LYP-D4 in PySCF, in a C-PCM continuum of water with SMD's radii (but at least 2 Å for metals), then converged the lowest candidates, followed each saddle downhill to both its ends by relaxations in short steps, and gave the vibrations, by differences of its forces. Its basis is def2-SVP on H to F, and def2-TZVP on heavier atoms without the main groups' f functions, with diffuse functions on N, chalcogens and halogens. Every structure, vibration and energy here is from DFT or beyond. ", "energies": "Final energies are single points by PySCF, in the def2-TZVPD basis with density fitting, in SMD's continuum of water at 25 °C, with SMD18's radii for Br and I and at least 2 Å for each metal. Elements past Kr have def2's scalar-relativistic core potentials, and there is no other relativity, no spin–orbit coupling and no counterpoise correction. The second continuum is C-PCM, with 1.2 times the van der Waals radii (1.32 Å for H, and at least 2.4 Å for metals) and no surface tensions. The values in a vacuum are on the same structures. There most ions with two or more negative charges don't bind their last electrons, which only the basis holds in. CCSD(T) is a composite estimate of its basis limit in a vacuum, with ωB97M-V's solvation energy added: Hartree–Fock in quadruple zeta, MP2's correlation extrapolated from triple and quadruple zeta (both by PySCF), and Psi4's DLPNO-CCSD(T) less its local MP2 in triple zeta, with its normal cut-offs, but for a tight one on pairs and looser ones on triples. The bases are jun-cc-pV(n+d)Z for H, B to F and Al to Cl, cc-pwCVnZ for the d block, and aug-cc-pwCVnZ less its highest diffuse shell for the heavier p block, with core potentials from Cu on. The d block's outer cores and the heavier p block's d shells are correlated, and other cores are frozen. On 14 small reactions of ours, the local approximation was 0.014 eV (0.6% of their mean size) from canonical CCSD(T) on average, and at most 0.04 eV (3%), and bound every complex a little too weakly.", "charges_and_bond_orders": "Charges, Wiberg's bond orders (both in intrinsic atomic orbitals) and frontier levels are ωB97M-V's in SMD. Atoms are numbered by their lines in that point's own structure, and angles are in degrees.", "free_energies": "A free energy adds to each method's energy the zero-point and thermal terms of a rigid rotor and harmonic oscillator, with Grimme's free-rotor entropy for soft modes, at 1 mol/L. Each state is the lowest arrangement that was found for it, with no symmetry number or entropy of conformers, so values are for one bond. Changes of conformer and of hydrogen bonds, the moves of protons away from an intermediate's centre or within the reactants' and products' complexes, and a metal's uptake of water are all taken to be fast.", "barriers_and_rates": "The barrier is the largest rise in free energy along the path, from the separate reactants, their complex, or any intermediate that is reached before that rise's top. B3LYP-D4, with estimated thermal terms, judges which minima off the path are so reached. But where such a minimum seemed deep enough to raise the barrier, and its way in lay within about 30 kJ/mol of that top, ωB97M-V at 25 °C settles it for all methods. Every method's barrier is along the path that is lowest by ωB97M-V, which needn't be its own lowest. Rates are Eyring's, with no tunnelling or recrossing. The continuum is that of pure water at 25 °C at every temperature, which is a rough stand-in for a hot or concentrated bath, and its own entropy is counted in the energy. Bringing molecules together costs a gas's entropy here, so a barrier from the separate reactants probably grows too fast with temperature, by roughly 15 kJ/mol in 100 K, and these rates give no reliable activation energy."}, "known_errors": "These calculations missed their check against measurements, in every method. On 31 measured rates of molecules in water, ωB97M-V's barriers are 13 kJ/mol (17%) off on average, which is over a hundredfold in rate. It orders 49 of 53 clearly different pairs of molecules' rates rightly, but its differences are about as far off as the measured ones are large. Against 19 etch rates of Si, Ge and their compounds, each taken as one site's barrier, it's 27 kJ/mol (30%) off, and orders only 16 of 21 clear pairs rightly, so it doesn't predict selectivities. Its 22 activation energies are 30 kJ/mol (51%) too low on average. No molecule tested an oxidation, fluoride's attack on Si, or any bond of Si or Ge but Si–O, and nothing tested HfO₂, ZrO₂, a low-k film or any III–V compound but AlN. For Si–N bonds, ωB97M-V's barriers are 38 kJ/mol (40%) too low on average against six etch rates of silicon nitride, and they wrongly make it faster than silica in dilute HF. Water's own path also runs in such a bath, so a barrier above water's doesn't mean that this etchant slows the step. In our own tests, three new searches in place of the one, with an earlier and less thorough way of following them up, moved 102 barriers by 4 kJ/mol (6%) on average, 13 of them by over 10, and by at most 26. Converging and vibrating the structures again in a triple-zeta basis on every atom moved 21 smaller cases' barriers by 1.2 kJ/mol (1.4%) on average, and by at most 4. The forces leave out the grid's response. Adding it, on a finer grid, moved 34 structures' free energies by 0.3 kJ/mol on average (0.4% of a typical barrier), and by at most 3.", "separate_reactants": {"about": "The zero of every level is the cluster alone at 1 mol/L, and the etchant together with its waters at 1 mol/L, each in the continuum. The etchant's waters are arranged as in a further search, for forms with fewer hydrogen bonds, whose softer vibrations lower the free energy. ", "cluster": {"centre": "Si2", "centre's_charge": 1.91, "centre's_neighbours": [{"atoms": "Si2–N1", "group": "NH₂, which leaves", "length_ang": 1.694, "bond_order": 0.83, "charge": -1.07, "hydrogen_bonds_accepted": 0}, {"atoms": "Si2–O3", "group": "OH", "length_ang": 1.649, "bond_order": 0.73, "charge": -0.92, "hydrogen_bonds_accepted": 0, "angle_from_the_leaving_atom": 118}, {"atoms": "Si2–O4", "group": "OH", "length_ang": 1.646, "bond_order": 0.74, "charge": -0.92, "hydrogen_bonds_accepted": 0, "angle_from_the_leaving_atom": 104}, {"atoms": "Si2–O5", "group": "OH", "length_ang": 1.644, "bond_order": 0.73, "charge": -0.92, "hydrogen_bonds_accepted": 0, "angle_from_the_leaving_atom": 111}], "highest_filled_eV": -10.012, "lowest_empty_eV": 0.642}, "etchant_with_its_waters": {"molecules": "OH⁻ + 4 H₂O", "highest_filled_eV": -9.997}}, "mechanism": "associative: the centre takes a new group, and the bond breaks afterwards", "lowest_path_found": [{"point": "the reactants' complex", "molecules": "SiH₄NO₃⁻ + 5 H₂O", "free_energy_at_25_C_kJ_per_mol": {"ωB97M-V": 0.0, "PBE0-D3(BJ)": -6.7, "r²SCAN-D4": -8.9, "LC-ωPBE-D3(BJ)": 6.1, "CCSD(T)": 2.1, "ωB97M-V in C-PCM": -5.2}, "energy_without_thermal_terms_by_ωB97M-V_kJ_per_mol": -85.0, "centre": "Si2", "centre's_charge": 1.84, "centre's_neighbours": [{"atoms": "Si2–N5", "group": "NH₂, which leaves", "length_ang": 1.752, "bond_order": 0.7, "charge": -1.03, "hydrogen_bonds_accepted": 1}, {"atoms": "Si2–O1", "group": "O", "length_ang": 1.589, "bond_order": 0.97, "charge": -1.1, "hydrogen_bonds_accepted": 2, "angle_from_the_leaving_atom": 109}, {"atoms": "Si2–O3", "group": "OH", "length_ang": 1.654, "bond_order": 0.72, "charge": -0.96, "hydrogen_bonds_accepted": 0, "angle_from_the_leaving_atom": 107}, {"atoms": "Si2–O4", "group": "OH", "length_ang": 1.672, "bond_order": 0.69, "charge": -0.93, "hydrogen_bonds_accepted": 0, "angle_from_the_leaving_atom": 111}]}, {"point": "saddle 1", "what": "Between the two ends of its descents, Si2–O6 forms and H13 moves from O6 to O4.", "unstable_mode_per_cm": "144i", "that_mode_mostly_changes": ["Si2–O6"], "free_energy_at_25_C_kJ_per_mol": {"ωB97M-V": 47.2, "PBE0-D3(BJ)": 48.0, "r²SCAN-D4": 44.6, "LC-ωPBE-D3(BJ)": 54.2, "CCSD(T)": 51.5, "ωB97M-V in C-PCM": 42.5}, "energy_without_thermal_terms_by_ωB97M-V_kJ_per_mol": -25.7, "centre": "Si2", "centre's_charge": 1.86, "centre's_neighbours": [{"atoms": "Si2–N5", "group": "NH₂, which leaves", "length_ang": 1.728, "bond_order": 0.75, "charge": -1.03, "hydrogen_bonds_accepted": 1}, {"atoms": "Si2–O1", "group": "OH", "length_ang": 1.658, "bond_order": 0.72, "charge": -0.92, "hydrogen_bonds_accepted": 0, "angle_from_the_leaving_atom": 119}, {"atoms": "Si2–O3", "group": "OH", "length_ang": 1.676, "bond_order": 0.68, "charge": -0.94, "hydrogen_bonds_accepted": 0, "angle_from_the_leaving_atom": 103}, {"atoms": "Si2–O4", "group": "OH", "length_ang": 1.66, "bond_order": 0.72, "charge": -0.93, "hydrogen_bonds_accepted": 0, "angle_from_the_leaving_atom": 115}, {"atoms": "Si2–O6", "group": "OH", "length_ang": 2.45, "bond_order": 0.18, "charge": -0.92, "hydrogen_bonds_accepted": 2, "angle_from_the_leaving_atom": 80}]}, {"point": "intermediate 1", "what": "an adduct", "molecules": "SiH₆NO₄⁻ + 4 H₂O", "free_energy_at_25_C_kJ_per_mol": {"ωB97M-V": 15.5, "PBE0-D3(BJ)": 17.9, "r²SCAN-D4": 13.9, "LC-ωPBE-D3(BJ)": 21.4, "CCSD(T)": 18.2, "ωB97M-V in C-PCM": 12.6}, "energy_without_thermal_terms_by_ωB97M-V_kJ_per_mol": -75.9, "centre": "Si2", "centre's_charge": 1.82, "centre's_neighbours": [{"atoms": "Si2–N5", "group": "NH₂, which leaves", "length_ang": 1.755, "bond_order": 0.72, "charge": -1.01, "hydrogen_bonds_accepted": 1}, {"atoms": "Si2–O1", "group": "OH", "length_ang": 1.785, "bond_order": 0.54, "charge": -0.92, "hydrogen_bonds_accepted": 1, "angle_from_the_leaving_atom": 89}, {"atoms": "Si2–O3", "group": "OH", "length_ang": 1.791, "bond_order": 0.53, "charge": -0.91, "hydrogen_bonds_accepted": 1, "angle_from_the_leaving_atom": 89}, {"atoms": "Si2–O4", "group": "OH", "length_ang": 1.701, "bond_order": 0.68, "charge": -0.93, "hydrogen_bonds_accepted": 0, "angle_from_the_leaving_atom": 125}, {"atoms": "Si2–O7", "group": "OH", "length_ang": 1.715, "bond_order": 0.64, "charge": -0.9, "hydrogen_bonds_accepted": 1, "angle_from_the_leaving_atom": 120}]}, {"point": "saddle 2", "what": "Between the two ends of its descents, H24 moves from O10 to N5.", "unstable_mode_per_cm": "1022i", "that_mode_mostly_changes": ["N5–H24", "O10–H24"], "free_energy_at_25_C_kJ_per_mol": {"ωB97M-V": 37.6, "PBE0-D3(BJ)": 33.2, "r²SCAN-D4": 25.5, "LC-ωPBE-D3(BJ)": 40.3, "CCSD(T)": 41.7, "ωB97M-V in C-PCM": 36.3}, "energy_without_thermal_terms_by_ωB97M-V_kJ_per_mol": -47.0, "centre": "Si2", "centre's_charge": 1.83, "centre's_neighbours": [{"atoms": "Si2–N5", "group": "NH₂, which leaves", "length_ang": 1.866, "bond_order": 0.54, "charge": -0.89, "hydrogen_bonds_accepted": 1}, {"atoms": "Si2–O1", "group": "OH", "length_ang": 1.693, "bond_order": 0.69, "charge": -0.93, "hydrogen_bonds_accepted": 0, "angle_from_the_leaving_atom": 90}, {"atoms": "Si2–O3", "group": "OH", "length_ang": 1.792, "bond_order": 0.56, "charge": -0.91, "hydrogen_bonds_accepted": 1, "angle_from_the_leaving_atom": 176}, {"atoms": "Si2–O4", "group": "OH", "length_ang": 1.7, "bond_order": 0.65, "charge": -0.9, "hydrogen_bonds_accepted": 1, "angle_from_the_leaving_atom": 88}, {"atoms": "Si2–O8", "group": "OH", "length_ang": 1.703, "bond_order": 0.66, "charge": -0.9, "hydrogen_bonds_accepted": 1, "angle_from_the_leaving_atom": 88}], "other_changing_bonds": [{"atoms": "N5–H24", "length_ang": 1.306, "bond_order": 0.43}, {"atoms": "O10–H24", "length_ang": 1.214, "bond_order": 0.44}]}, {"point": "intermediate 2", "what": "an adduct", "molecules": "SiH₇NO₄ + OH⁻ + 3 H₂O", "free_energy_at_25_C_kJ_per_mol": {"ωB97M-V": 5.6, "PBE0-D3(BJ)": 4.3, "r²SCAN-D4": -1.3, "LC-ωPBE-D3(BJ)": 7.8, "CCSD(T)": 9.5, "ωB97M-V in C-PCM": 3.9}, "energy_without_thermal_terms_by_ωB97M-V_kJ_per_mol": -78.5, "centre": "Si2", "centre's_charge": 1.85, "centre's_neighbours": [{"atoms": "Si2–N5", "group": "NH₃, which leaves", "length_ang": 2.002, "bond_order": 0.4, "charge": -0.76, "hydrogen_bonds_accepted": 0}, {"atoms": "Si2–O1", "group": "OH", "length_ang": 1.742, "bond_order": 0.6, "charge": -0.96, "hydrogen_bonds_accepted": 0, "angle_from_the_leaving_atom": 174}, {"atoms": "Si2–O3", "group": "OH", "length_ang": 1.699, "bond_order": 0.65, "charge": -0.9, "hydrogen_bonds_accepted": 1, "angle_from_the_leaving_atom": 84}, {"atoms": "Si2–O4", "group": "OH", "length_ang": 1.685, "bond_order": 0.68, "charge": -0.94, "hydrogen_bonds_accepted": 0, "angle_from_the_leaving_atom": 84}, {"atoms": "Si2–O6", "group": "OH", "length_ang": 1.653, "bond_order": 0.76, "charge": -0.97, "hydrogen_bonds_accepted": 0, "angle_from_the_leaving_atom": 91}]}, {"point": "saddle 3", "what": "Between the two ends of its descents, H22 moves from O9 to O8.", "unstable_mode_per_cm": "552i", "that_mode_mostly_changes": ["O8–H22", "O9–H22"], "free_energy_at_25_C_kJ_per_mol": {"ωB97M-V": 4.8, "PBE0-D3(BJ)": 2.2, "r²SCAN-D4": -5.1, "LC-ωPBE-D3(BJ)": 5.3, "CCSD(T)": 9.2, "ωB97M-V in C-PCM": 4.0}, "energy_without_thermal_terms_by_ωB97M-V_kJ_per_mol": -68.3, "note": "By ωB97M-V, with the thermal terms, it lies under a neighbouring minimum, and so is no barrier from that side.", "centre": "Si2", "centre's_charge": 1.84, "centre's_neighbours": [{"atoms": "Si2–N5", "group": "NH₃, which leaves", "length_ang": 2.028, "bond_order": 0.38, "charge": -0.76, "hydrogen_bonds_accepted": 0}, {"atoms": "Si2–O1", "group": "OH", "length_ang": 1.688, "bond_order": 0.68, "charge": -0.94, "hydrogen_bonds_accepted": 0, "angle_from_the_leaving_atom": 84}, {"atoms": "Si2–O3", "group": "OH", "length_ang": 1.689, "bond_order": 0.68, "charge": -0.94, "hydrogen_bonds_accepted": 0, "angle_from_the_leaving_atom": 84}, {"atoms": "Si2–O4", "group": "OH", "length_ang": 1.741, "bond_order": 0.62, "charge": -0.98, "hydrogen_bonds_accepted": 0, "angle_from_the_leaving_atom": 176}, {"atoms": "Si2–O9", "group": "OH", "length_ang": 1.654, "bond_order": 0.74, "charge": -0.95, "hydrogen_bonds_accepted": 2, "angle_from_the_leaving_atom": 87}], "other_changing_bonds": [{"atoms": "O8–H22", "length_ang": 1.288, "bond_order": 0.37}, {"atoms": "O9–H22", "length_ang": 1.147, "bond_order": 0.49}]}, {"point": "intermediate 3", "what": "an adduct", "molecules": "SiH₆NO₄⁻ + 4 H₂O", "free_energy_at_25_C_kJ_per_mol": {"ωB97M-V": -5.2, "PBE0-D3(BJ)": -4.9, "r²SCAN-D4": -10.1, "LC-ωPBE-D3(BJ)": -3.2, "CCSD(T)": -2.1, "ωB97M-V in C-PCM": -3.3}, "energy_without_thermal_terms_by_ωB97M-V_kJ_per_mol": -84.5, "centre": "Si2", "centre's_charge": 1.82, "centre's_neighbours": [{"atoms": "Si2–N5", "group": "NH₃, which leaves", "length_ang": 2.062, "bond_order": 0.35, "charge": -0.76, "hydrogen_bonds_accepted": 0}, {"atoms": "Si2–O1", "group": "OH", "length_ang": 1.755, "bond_order": 0.6, "charge": -0.97, "hydrogen_bonds_accepted": 0, "angle_from_the_leaving_atom": 172}, {"atoms": "Si2–O3", "group": "OH", "length_ang": 1.693, "bond_order": 0.67, "charge": -0.94, "hydrogen_bonds_accepted": 0, "angle_from_the_leaving_atom": 83}, {"atoms": "Si2–O4", "group": "O", "length_ang": 1.623, "bond_order": 0.84, "charge": -1.04, "hydrogen_bonds_accepted": 3, "angle_from_the_leaving_atom": 89}, {"atoms": "Si2–O7", "group": "OH", "length_ang": 1.705, "bond_order": 0.64, "charge": -0.9, "hydrogen_bonds_accepted": 1, "angle_from_the_leaving_atom": 83}], "imaginary_modes_counted_as_real_per_cm": ["47i"]}, {"point": "saddle 4", "what": "Between the two ends of its descents, Si2–N5 breaks.", "unstable_mode_per_cm": "136i", "that_mode_mostly_changes": ["Si2–N5"], "free_energy_at_25_C_kJ_per_mol": {"ωB97M-V": -4.3, "PBE0-D3(BJ)": -1.5, "r²SCAN-D4": -7.2, "LC-ωPBE-D3(BJ)": 0.8, "CCSD(T)": -1.1, "ωB97M-V in C-PCM": -1.5}, "energy_without_thermal_terms_by_ωB97M-V_kJ_per_mol": -77.1, "centre": "Si2", "centre's_charge": 1.84, "centre's_neighbours": [{"atoms": "Si2–N5", "group": "NH₃, which leaves", "length_ang": 2.304, "bond_order": 0.25, "charge": -0.79, "hydrogen_bonds_accepted": 0}, {"atoms": "Si2–O1", "group": "OH", "length_ang": 1.72, "bond_order": 0.62, "charge": -0.96, "hydrogen_bonds_accepted": 0, "angle_from_the_leaving_atom": 171}, {"atoms": "Si2–O3", "group": "OH", "length_ang": 1.692, "bond_order": 0.65, "charge": -0.9, "hydrogen_bonds_accepted": 1, "angle_from_the_leaving_atom": 79}, {"atoms": "Si2–O4", "group": "O", "length_ang": 1.609, "bond_order": 0.87, "charge": -1.04, "hydrogen_bonds_accepted": 3, "angle_from_the_leaving_atom": 85}, {"atoms": "Si2–O6", "group": "OH", "length_ang": 1.679, "bond_order": 0.69, "charge": -0.93, "hydrogen_bonds_accepted": 0, "angle_from_the_leaving_atom": 84}]}, {"point": "the products' complex", "molecules": "SiH₃O₄⁻ + NH₃ + 4 H₂O", "free_energy_at_25_C_kJ_per_mol": {"ωB97M-V": -45.4, "PBE0-D3(BJ)": -48.0, "r²SCAN-D4": -54.7, "LC-ωPBE-D3(BJ)": -38.5, "CCSD(T)": -42.9, "ωB97M-V in C-PCM": -50.5}, "energy_without_thermal_terms_by_ωB97M-V_kJ_per_mol": -124.0, "centre": "Si2", "centre's_charge": 1.86, "centre's_neighbours": [{"atoms": "Si2–N5", "group": "NH₃, which leaves", "length_ang": 3.742, "bond_order": 0, "charge": -0.83, "hydrogen_bonds_accepted": 1}, {"atoms": "Si2–O1", "group": "OH", "length_ang": 1.658, "bond_order": 0.7, "charge": -0.96, "hydrogen_bonds_accepted": 0}, {"atoms": "Si2–O3", "group": "OH", "length_ang": 1.686, "bond_order": 0.65, "charge": -0.92, "hydrogen_bonds_accepted": 1}, {"atoms": "Si2–O4", "group": "OH", "length_ang": 1.642, "bond_order": 0.75, "charge": -0.97, "hydrogen_bonds_accepted": 0}, {"atoms": "Si2–O10", "group": "O", "length_ang": 1.588, "bond_order": 0.96, "charge": -1.1, "hydrogen_bonds_accepted": 2}]}], "barrier": {"at_25_C_kJ_per_mol": {"ωB97M-V": 47.2, "PBE0-D3(BJ)": 54.7, "r²SCAN-D4": 53.4, "LC-ωPBE-D3(BJ)": 54.2, "CCSD(T)": 51.5, "ωB97M-V in C-PCM": 47.7}, "range_over_the_methods_kJ_per_mol": 7.5, "that_range_as_percent_of_ωB97M-V's_barrier": 16, "by_ωB97M-V_it_runs": "from the separate reactants to saddle 1", "its_parts_by_ωB97M-V_kJ_per_mol": {"energy_in_a_vacuum": -70.6, "the_continuum": 44.9, "zero_point_energy": 16.7, "thermal_enthalpy": -5.9, "minus_T_times_entropy": 62.1}, "the_same_rise_by_the_structures'_B3LYP-D4_kJ_per_mol": 49.1}, "rates": [{"celsius": 25, "barrier_by_ωB97M-V_kJ_per_mol": 47.2, "log10_of_the_rate_per_second_with_1_mol_per_L_of_etchant": {"ωB97M-V": 4.5, "PBE0-D3(BJ)": 3.2, "r²SCAN-D4": 3.4, "LC-ωPBE-D3(BJ)": 3.3, "CCSD(T)": 3.8, "ωB97M-V in C-PCM": 4.4}, "log10_of_the_dilute_rate_constant_from_the_separate_reactants_by_ωB97M-V_L_per_mol_s": 4.5}, {"celsius": 80, "barrier_by_ωB97M-V_kJ_per_mol": 58.3, "log10_of_the_rate_per_second_with_1_mol_per_L_of_etchant": {"ωB97M-V": 4.2, "PBE0-D3(BJ)": 4.1, "r²SCAN-D4": 4.6, "LC-ωPBE-D3(BJ)": 3.2, "CCSD(T)": 3.6, "ωB97M-V in C-PCM": 4.9}}], "another_path": {"mechanism": "associative: the centre takes a new group, and the bond breaks afterwards", "points": ["the reactants' complex", {"point": "saddle 5", "what": "Between the two ends of its descents, Si2–O10 forms, H11 moves from O6 to O1 and H24 moves from O10 to O6.", "unstable_mode_per_cm": "140i", "that_mode_mostly_changes": ["Si2–O10"], "free_energy_at_25_C_kJ_per_mol": {"ωB97M-V": 56.2, "PBE0-D3(BJ)": 51.2, "r²SCAN-D4": 43.2, "LC-ωPBE-D3(BJ)": 58.7, "CCSD(T)": 63.5, "ωB97M-V in C-PCM": 53.6}, "energy_without_thermal_terms_by_ωB97M-V_kJ_per_mol": -28.9, "centre": "Si2", "centre's_charge": 1.82, "centre's_neighbours": [{"atoms": "Si2–N5", "group": "NH₃, which leaves", "length_ang": 1.932, "bond_order": 0.44, "charge": -0.77, "hydrogen_bonds_accepted": 0}, {"atoms": "Si2–O1", "group": "OH", "length_ang": 1.649, "bond_order": 0.75, "charge": -0.97, "hydrogen_bonds_accepted": 0, "angle_from_the_leaving_atom": 91}, {"atoms": "Si2–O3", "group": "O", "length_ang": 1.59, "bond_order": 0.95, "charge": -1.11, "hydrogen_bonds_accepted": 2, "angle_from_the_leaving_atom": 97}, {"atoms": "Si2–O4", "group": "OH", "length_ang": 1.671, "bond_order": 0.7, "charge": -0.93, "hydrogen_bonds_accepted": 0, "angle_from_the_leaving_atom": 89}, {"atoms": "Si2–O10", "group": "OH₂", "length_ang": 2.172, "bond_order": 0.27, "charge": -0.77, "hydrogen_bonds_accepted": 0, "angle_from_the_leaving_atom": 171}], "other_changing_bonds": [{"atoms": "O6–H24", "length_ang": 1.496, "bond_order": 0.22}, {"atoms": "O10–H24", "length_ang": 1.04, "bond_order": 0.63}]}, "intermediate 3", "saddle 4", "the products' complex"], "barrier_at_25_C_kJ_per_mol": {"ωB97M-V": 56.2, "PBE0-D3(BJ)": 58.0, "r²SCAN-D4": 52.1, "LC-ωPBE-D3(BJ)": 58.7, "CCSD(T)": 63.5, "ωB97M-V in C-PCM": 58.8}}, "net_reaction": {"about": "That bond's reaction with the neutral reagent, between separate molecules in the continuum with no explicit water, each at 1 mol/L but for water, which is pure. Against eight measured equilibria, ωB97M-V's net reactions are 28 kJ/mol (109%) too favourable for the four in which HF replaces a borate's OH, and 6 (47%) off on average for the rest.", "smiles": "N[Si](O)(O)O + O >> N + O[Si](O)(O)O", "free_energy_at_25_C_kJ_per_mol": {"ωB97M-V": -44.4, "PBE0-D3(BJ)": -42.2, "r²SCAN-D4": -47.3, "LC-ωPBE-D3(BJ)": -41.1, "CCSD(T)": -44.9, "ωB97M-V in C-PCM": -50.0}, "energy_without_thermal_terms_by_ωB97M-V_kJ_per_mol": -36.4}, "other_saddles_or_held_points": {"about": "These are the structures' own B3LYP-D4 energies, with no thermal terms, above the reactants' complex. None is on the paths above.", "list": [{"between": ["the reactants' complex", "the products' complex"], "is_a_saddle": true, "energy_kJ_per_mol": 83.4, "changing_bonds_ang": ["Si–N 1.95", "Si–O 2.27"]}]}, "starts_in_the_search": 9013, "series": ["Si–NH₂, with NH₂ or OH on the centre, in which what changes is the number of OH groups on the centre", "Si(OH)₃ bound to N, in which what changes is the group that leaves", "M(OH)₃–NH₂, in which what changes is the element M", "Si(OH)₃–NH₂ with each etchant"], "structures_ang": {"the separate cluster": ["N -0.417 1.092 0.897", "Si 0.075 -0.104 -0.197", "O 1.586 -0.743 -0.027", "O -1.065 -1.280 -0.042", "O 0.206 0.508 -1.717", "H -0.840 0.843 1.788", "H 0.068 1.985 0.951", "H 1.810 -1.150 0.822", "H -0.874 -2.156 -0.409", "H -0.549 1.004 -2.066"], "the reactants' complex": ["O 1.158 -0.744 -0.887", "Si -0.335 -0.961 -1.385", "O -1.252 0.404 -1.565", "O -0.443 -1.569 -2.939", "N -1.183 -1.985 -0.244", "O -1.340 1.883 0.753", "O 2.276 1.562 -1.444", "O 1.477 -0.363 1.734", "O 1.397 2.348 1.074", "O -1.355 -0.549 2.107", "H -1.370 -1.126 1.282", "H -1.312 0.980 -0.762", "H 0.108 -2.341 -3.129", "H -0.675 -2.828 0.032", "H -2.123 -2.268 -0.525", "H -0.394 2.143 0.868", "H 1.800 1.943 -2.197", "H 1.840 0.661 -1.285", "H 1.371 -0.552 0.753", "H 0.572 -0.472 2.087", "H 1.492 1.440 1.448", "H 1.721 2.230 0.150", "H -1.444 1.105 1.346", "H -1.988 -0.942 2.727"], "saddle 1": ["O -2.389 -1.306 1.534", "Si -0.733 -1.374 1.572", "O -0.595 -2.094 3.079", "O -0.010 -2.524 0.618", "N 0.154 0.098 1.755", "O -1.041 -0.398 -0.654", "O 1.152 0.084 -1.880", "O 2.685 -0.185 0.450", "O 0.899 2.789 -2.067", "O -1.489 2.215 -0.546", "H -2.699 -0.833 0.746", "H 0.288 -2.401 3.326", "H 0.030 -2.215 -0.301", "H 1.877 -0.122 1.018", "H -0.100 0.872 1.143", "H -1.651 -0.891 -1.222", "H 1.218 -0.472 -2.670", "H 0.251 -0.158 -1.427", "H 0.233 0.436 2.714", "H 2.299 -0.132 -0.452", "H 1.040 1.807 -2.099", "H 0.689 3.041 -2.979", "H -0.724 2.547 -1.057", "H -1.385 1.216 -0.599"], "intermediate 1": ["O 1.669 -1.532 0.787", "Si 0.505 -1.152 -0.512", "O -0.634 -0.694 -1.815", "O 0.936 -2.597 -1.300", "N 1.306 0.395 -0.720", "O 0.249 2.104 1.267", "O -0.827 -1.282 0.561", "O -1.805 1.713 -1.864", "O -2.356 1.013 0.810", "O 1.441 0.142 2.947", "H 1.680 -2.469 1.026", "H -1.409 -1.271 -1.857", "H 0.472 -2.714 -2.141", "H 1.155 0.887 -1.597", "H 2.291 0.437 -0.467", "H -0.702 1.864 1.246", "H 0.630 1.547 0.531", "H -0.552 -1.524 1.457", "H -1.314 0.842 -1.878", "H -1.111 2.389 -1.830", "H -2.309 1.359 -0.109", "H -1.875 0.153 0.746", "H 1.004 0.899 2.500", "H 1.557 -0.509 2.210"], "saddle 2": ["O 0.395 2.127 2.040", "Si 0.213 1.038 0.756", "O 0.985 2.151 -0.418", "O -1.186 1.073 -0.208", "N -0.664 -0.157 1.890", "O -0.920 -0.887 -2.291", "O 0.496 -2.570 -0.573", "O 1.419 -0.143 0.527", "O 1.109 1.016 -2.943", "O -1.655 -2.275 0.948", "H 0.790 2.973 1.783", "H 1.865 2.465 -0.167", "H -1.151 1.772 -0.877", "H -0.043 -0.451 2.648", "H -1.445 0.313 2.353", "H -0.402 -1.576 -1.811", "H -0.324 -2.604 0.005", "H 0.958 -1.783 -0.209", "H 2.114 0.140 -0.084", "H -1.171 -0.269 -1.572", "H 0.437 0.309 -2.837", "H 1.106 1.463 -2.062", "H -1.752 -2.873 1.703", "H -1.173 -1.254 1.395"], "intermediate 2": ["O 2.276 -2.323 -0.507", "Si 1.383 -0.828 -0.454", "O 2.160 -0.244 0.940", "O 1.979 -0.355 -1.958", "N 0.523 0.980 -0.472", "O -0.091 -1.555 -0.279", "O -1.838 0.973 -2.424", "O -2.321 -0.226 -0.173", "O 0.546 0.552 3.106", "O -1.866 1.204 1.912", "H 1.910 -3.011 0.066", "H 2.811 -0.873 1.282", "H 2.513 -1.047 -2.374", "H 1.226 1.717 -0.563", "H -0.006 1.175 0.383", "H -0.958 -1.028 -0.225", "H -0.137 1.089 -1.255", "H -1.637 0.288 -3.077", "H -3.098 -0.799 -0.116", "H -2.101 0.642 1.084", "H 1.125 0.277 2.362", "H -0.307 0.798 2.677", "H -1.986 2.127 1.646", "H -2.105 0.467 -1.582"], "saddle 3": ["O 0.186 -1.413 -2.649", "Si -0.514 -0.595 -1.349", "O -2.187 -0.741 -1.164", "O -0.588 0.933 -2.181", "N -0.487 -2.425 -0.476", "O -0.211 2.813 2.336", "O -0.651 0.018 2.457", "O 0.724 2.326 -0.072", "O 0.410 -0.085 -0.075", "O 2.544 -1.417 0.853", "H 0.386 -0.809 -3.378", "H -2.645 0.043 -1.497", "H -0.181 1.649 -1.653", "H -1.002 -3.127 -1.014", "H 0.469 -2.773 -0.366", "H -0.901 -2.401 0.458", "H -0.299 -0.130 1.546", "H -0.578 0.993 2.553", "H -1.013 3.343 2.222", "H 1.654 2.560 -0.201", "H 2.353 -1.571 1.790", "H 0.620 1.042 -0.057", "H 0.162 2.690 1.403", "H 1.748 -0.924 0.513"], "intermediate 3": ["O 2.166 -0.568 1.225", "Si 0.544 -0.846 0.614", "O 0.847 -2.478 0.280", "O 0.515 0.268 -0.565", "N -1.382 -1.371 0.098", "O -1.390 2.049 -0.643", "O -0.181 -0.516 2.121", "O -2.174 1.459 1.976", "O -0.094 -0.495 -3.011", "O 2.666 1.693 -0.803", "H 0.569 -1.152 -3.267", "H 1.780 -2.692 0.423", "H -1.419 -1.689 -0.873", "H -2.015 -0.572 0.172", "H -1.772 -2.120 0.677", "H -2.021 1.745 -1.312", "H 2.602 0.174 0.778", "H 0.482 -0.215 2.760", "H -1.995 1.738 1.049", "H -1.502 0.757 2.124", "H 0.157 -0.229 -2.073", "H -0.660 1.345 -0.630", "H 1.797 1.170 -0.735", "H 2.479 2.546 -0.385"], "saddle 4": ["O 1.053 0.777 -2.358", "Si 0.169 -0.224 -1.275", "O 1.413 -1.364 -1.154", "O -0.170 0.766 -0.053", "N -0.825 -1.840 0.031", "O -1.050 -0.596 -2.368", "O 2.322 -1.789 1.481", "O 0.294 3.340 -0.252", "O 0.677 0.288 2.368", "O -2.678 0.974 0.743", "H 0.115 2.348 -0.192", "H 2.193 -1.086 -1.659", "H 0.358 0.492 1.428", "H -0.869 -2.781 -0.369", "H -0.279 -1.913 0.891", "H 0.738 1.691 -2.381", "H 1.799 -1.070 1.904", "H -1.756 -1.169 -2.042", "H -0.581 3.739 -0.366", "H -1.722 0.875 0.445", "H 2.068 -1.711 0.536", "H 1.167 1.076 2.644", "H -2.663 0.760 1.686", "H -1.774 -1.581 0.312"], "the products' complex": ["O -0.310 1.470 -0.162", "Si -0.596 -0.103 -0.602", "O -1.127 -0.784 0.847", "O -1.854 -0.072 -1.657", "N -4.111 1.169 -0.778", "O 2.121 1.526 1.213", "O 1.229 -0.834 2.463", "O 1.989 -2.511 0.382", "O 2.967 0.398 -1.190", "O 0.666 -0.866 -1.192", "H 0.514 1.608 0.361", "H -1.361 -1.724 0.808", "H -2.699 0.384 -1.338", "H -4.060 1.335 0.230", "H -4.250 2.083 -1.217", "H 2.558 1.173 0.402", "H 0.320 -0.758 2.103", "H 1.899 0.722 1.738", "H 2.913 -2.441 0.099", "H 1.638 -1.481 1.841", "H 2.072 -0.067 -1.256", "H 2.971 1.049 -1.907", "H 1.476 -1.909 -0.247", "H -4.966 0.633 -0.943"], "saddle 5": ["O -0.994 1.390 0.072", "Si -1.067 0.090 -0.941", "O -0.707 -1.378 -0.449", "O -1.316 0.417 -2.560", "N -2.981 -0.028 -0.701", "O 1.506 1.909 0.610", "O 1.662 -2.231 -1.054", "O 1.971 0.324 2.606", "O -0.035 -1.610 2.155", "O 1.017 0.489 -1.405", "H -0.075 1.710 0.337", "H 1.829 1.005 1.863", "H -0.495 0.604 -3.039", "H -3.389 -0.777 -1.269", "H -3.217 -0.239 0.273", "H 1.912 2.780 0.499", "H 2.132 -2.392 -0.223", "H 0.660 -0.933 2.308", "H 1.769 0.798 3.426", "H 0.715 -1.981 -0.781", "H -3.476 0.836 -0.947", "H -0.294 -1.502 1.198", "H 1.498 -0.364 -1.347", "H 1.372 1.086 -0.632"]}, "run_times": ["search by a learned potential (OrbMol-v2) plus a model of solvation (24 atoms): 480 s on 32 vCPUs (Intel Xeon).", "convergence of saddles, with the descents to their ends, by B3LYP-D4 in C-PCM water, in PySCF, 6 runs (24 atoms): 339 to 652 s each on 8 vCPUs (AMD EPYC, Intel Xeon).", "relaxation of the lowest candidates by B3LYP-D4 in C-PCM water, in PySCF, 5 runs (24 atoms): 240 to 332 s each on 8 vCPUs (AMD EPYC, Intel Xeon).", "vibrations by B3LYP-D4 in C-PCM water, in PySCF, 10 runs (24 atoms): 499 to 647 s each on 16 vCPUs (AMD EPYC, Intel Xeon).", "def2-TZVPD single points in PySCF, in four functionals in SMD water, and in ωB97M-V also in C-PCM and a vacuum, 16 runs (3 to 24 atoms): 14 to 798 s each on 4 vCPUs (AMD EPYC, Intel Xeon).", "search by a learned potential (OrbMol-v2) plus a model of solvation, 4 runs (3 to 10 atoms): 10 to 237 s each on 4 vCPUs (AMD EPYC).", "relaxation of the lowest candidates by B3LYP-D4 in C-PCM water, in PySCF, 5 runs (3 to 14 atoms): 17 to 130 s each on 4 vCPUs (AMD EPYC, Intel Xeon).", "vibrations by B3LYP-D4 in C-PCM water, in PySCF, 5 runs (3 to 14 atoms): 7 to 258 s each on 4 vCPUs (AMD EPYC, Intel Xeon).", "search by a learned potential (OrbMol-v2) plus a model of solvation, with no result as it stopped with an error: 64 s on 16 vCPUs (AMD EPYC).", "search by a learned potential (OrbMol-v2) plus a model of solvation (14 atoms): 384 s on 16 vCPUs (AMD EPYC)."]}